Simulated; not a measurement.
{"formula": "PrP5", "space_group": "P2_1/m", "property": "Seebeck coefficient against doping and temperature", "of": {"carriers": "holes"}, "method": {"name": "Boltzmann equation at a constant relaxation time, on r²SCAN's bands with spin–orbit coupling", "program": "VASP 6.6.1 and BoltzTraP2 26.3.1", "known_error": "In our tests on six undoped semimetals at 300 K, it had the wrong sign in four, and missed the measured coefficients by 9 to 177 μV/K. In later tests with our DFT code on ScAs and WSi₂, whose bands overlap by over 1 eV, it had the right signs, and missed their small coefficients by up to 7 μV/K. In our tests on 18 doped crystals with gaps under 1 eV in r²SCAN, it missed 76 measured coefficients by 24 μV/K in the median, and nine in ten by under 100."}, "notes": ["The bands are VASP's, with its own PAW files, since our DFT code can't give spin–orbit coupling with the PAW files that we made to hold 4f in the core. So their gap without the coupling can differ from the ground state's.", "BoltzTraP2 interpolated the bands from 262 k-points that symmetry leaves distinct, and misses further points near the edges by about 2 meV.", "The undoped values hang on the gap, and the coefficient above all on the assumption that electrons and holes have the same relaxation time.", "Each mass is that of one parabolic band with as many holes and the same conductivity or Seebeck coefficient. Those are of the holes alone, and count the undoped crystal's own among them.", "The values without an axis are for grains of all orientations side by side. In so low a symmetry the axes are the conductivity's principal ones, which are found anew at each doping and temperature.", "While one sign of carrier conducts, the coefficient depends on how the relaxation time changes with energy, and not on its length. The second set of values has scattering in proportion to the density of states, which in doped crystals missed measurements by more, nearly always falling short, and sometimes had the wrong sign.", "Doping only moves the Fermi level in the static crystal's bands, which is crude at 10²¹ per cm³. Phonon drag and polarons are left out, and whether the crystal can be so doped or so heated isn't calculated.", "The remaining notes are on the crystal's structure and ground state.", "Pr is calculated as trivalent, with its 4f electrons held in the core, so their moment and levels are left out. Its PAW file is pslibrary's, regenerated with an added f projector that was set by agreement with VASP."], "caution": "Some of these results are doubtful; see the notes after them.", "structure": {"cell": {"a": 5.089, "b": 9.616, "c": 5.498, "beta": 102.16}, "sites": [["Pr", "2e", 0.0092, 0.25, 0.3495], ["P", "2e", 0.2954, 0.25, 0.9026], ["P", "4f", 0.2964, 0.5305, 0.4009], ["P", "4f", 0.3862, 0.5897, 0.0489]], "relaxed_in": "r²SCAN", "starting_structure": "a calculated one from the Materials Project"}, "values": {"net_doping_per_cm3": [1e+18, 1e+19, 1e+20, 1e+21], "seebeck_coefficient_microvolt_per_K": {"300 K": [138, 263, 115, 48], "600 K": [-36, 71, 199, 86], "900 K": [-47, -17, 173, 112]}, "seebeck_coefficient_with_scattering_by_density_of_states_microvolt_per_K": {"300 K": [2, 193, 53, 29], "600 K": [-142, -84, 95, 50], "900 K": [-134, -126, -1, 63]}, "seebeck_coefficient_by_axis_microvolt_per_K": {"best conducting": {"300 K": [214, 267, 113, 46], "600 K": [10, 124, 196, 83], "900 K": [-18, 17, 189, 109]}, "second": {"300 K": [238, 268, 121, 46], "600 K": [-196, 156, 215, 82], "900 K": [-163, 53, 210, 106]}, "third": {"300 K": [-185, 226, 104, 79], "600 K": [52, -164, 155, 123], "900 K": [18, -159, 12, 148]}}, "conductivity_over_relaxation_time_1e18_per_ohm_m_s": {"300 K": [0.092, 0.41, 3.5, 25], "600 K": [0.9, 0.91, 3.2, 24], "900 K": [2.6, 2.6, 3.5, 23]}, "conductivity_over_relaxation_time_by_axis_1e18_per_ohm_m_s": {"best conducting": {"300 K": [0.14, 0.73, 6.4, 39], "600 K": [1.3, 1.4, 5.5, 39], "900 K": [3.7, 3.7, 5.7, 38]}, "second": {"300 K": [0.074, 0.38, 3.4, 29], "600 K": [0.74, 0.75, 3.2, 27], "900 K": [2.1, 2.1, 3.5, 25]}, "third": {"300 K": [0.057, 0.12, 0.94, 5.3], "600 K": [0.67, 0.58, 0.84, 6.3], "900 K": [2.0, 1.9, 1.4, 6.9]}}, "undoped_seebeck_coefficient_microvolt_per_K": {"300 K": -49, "600 K": -47, "900 K": -50}, "undoped_seebeck_coefficient_with_scattering_by_density_of_states_microvolt_per_K": {"300 K": -153, "600 K": -146, "900 K": -134}, "undoped_seebeck_coefficient_by_axis_microvolt_per_K": {"best conducting": {"300 K": 22, "600 K": -5, "900 K": -22}, "second": {"300 K": -268, "600 K": -196, "900 K": -164}, "third": {"300 K": 77, "600 K": 39, "900 K": 14}}, "undoped_conductivity_over_relaxation_time_1e18_per_ohm_m_s": {"300 K": 0.086, "600 K": 0.91, "900 K": 2.6}, "undoped_conductivity_over_relaxation_time_by_axis_1e18_per_ohm_m_s": {"best conducting": {"300 K": 0.12, "600 K": 1.3, "900 K": 3.7}, "second": {"300 K": 0.075, "600 K": 0.77, "900 K": 2.1}, "third": {"300 K": 0.06, "600 K": 0.67, "900 K": 2.0}}, "undoped_carriers_of_each_sign_per_cm3": {"300 K": 8.7e+17, "600 K": 1e+19, "900 K": 3.1e+19}, "fermi_level_below_the_valence_band_top_eV": {"300 K": [-0.06, -0.01, 0.08, 0.27], "600 K": [-0.09, -0.07, 0.04, 0.26], "900 K": [-0.11, -0.1, -0.01, 0.25]}, "conductivity_mass_in_electron_masses": {"300 K": [0.69, 0.7, 0.79, 1.1], "600 K": [0.84, 0.85, 0.91, 1.2], "900 K": [0.98, 0.99, 1.0, 1.2]}, "seebeck_mass_in_electron_masses": {"300 K": [0.81, 0.81, 0.92, 1.6], "600 K": [1.0, 1.0, 1.1, 1.5], "900 K": [1.2, 1.2, 1.3, 1.4]}, "highest_power_factor_over_relaxation_time_1e10_W_per_m_K2_s": {"300 K": 6.1, "600 K": 19, "900 K": 30}, "doping_at_that_power_factor_per_cm3": {"300 K": 6e+20, "600 K": 6e+20, "900 K": 7e+20}, "seebeck_coefficient_at_that_power_factor_microvolt_per_K": {"300 K": 63, "600 K": 108, "900 K": 135}, "with_a_coefficient_of_at_least_100_microvolt_per_K": {"highest_power_factor_over_relaxation_time_1e10_W_per_m_K2_s": {"300 K": 4.8}, "doping_at_that_power_factor_per_cm3": {"300 K": 1e+20}, "seebeck_coefficient_at_that_power_factor_microvolt_per_K": {"300 K": 101}}, "gap_of_these_bands_eV": 0.14}, "ground_state": {"method": "r²SCAN", "program": "our DFT code", "energy_above_hull_meV_per_atom": 0, "magnetic_order_without_4f_moments": "none"}, "notes_on_the_results": {"notes": ["The undoped crystal's own electrons and holes change the coefficient by 10 μV/K or more up to 10¹⁸ per cm³ at 300 K, up to 10²⁰ at 600 K and up to 10²⁰ at 900 K, and the second set's often at heavier doping and lower temperature too. Those values, of which some even have their sign reversed, hang on the gap, and on giving electrons and holes the same relaxation time. r²SCAN usually makes a gap too narrow. In our DFT code and without spin–orbit coupling, HSE06 gives these bands a gap of 0.53 eV.", "The bands have a gap of 0.14 eV, against a gap of 0.15 eV without spin–orbit coupling. A narrow gap or an overlap can change much with the method, and these results with it. The 4f electrons of Pr are held in the core. That leaves out their moments, which would scatter the carriers, and their levels, which may lie in the gap and trap them.", "Within 0.3 eV of their top, the valence bands have maxima at the zone-boundary point k = (0.5, 0, 0) (one valley). Here k is in the reciprocal axes of the conventional cell. Valleys with a barrier of under 15 meV between them count as one.", "The highest power factor is sought among the dopings of 10¹⁷ to 10²¹ per cm³ that give the coefficient the carriers' own sign, and leave the Fermi level within 0.5 eV of the gap. At 300 K its coefficient is under 100 μV/K in size, so the carriers' own conduction of heat would leave a poor thermoelectric.", "The remaining notes are on the crystal's structure and ground state.", "In r²SCAN, a gap as narrow as this crystal's is often half the real one, or less."]}, "run_times": {"this_property": ["VASP, r²SCAN single point, 2 runs (12 atoms): 58 s (18 k-points, light settings) and 2.3 min (90 k-points) on 4 vCPUs (Intel Xeon).", "VASP, r²SCAN single point with band energies (12 atoms, 84 k-points, bands at 205 k-points): 5.0 min on 16 vCPUs (AMD EPYC).", "VASP, r²SCAN+SOC single point with band energies, 3 runs (12 atoms, 90 k-points): from 17 min (bands at 56 k-points) to 36 min (bands at 143 k-points) on 16 vCPUs (AMD EPYC), summing to 79 min.", "BoltzTraP2, band interpolation and Boltzmann transport (12 atoms, 6 bands, 262 irreducible k-points): 3 s on 4 vCPUs (Intel Xeon).", "BoltzTraP2, band interpolation and search for valleys (12 atoms, 6 bands, 262 irreducible k-points): 2 s on 4 vCPUs (Intel Xeon).", "Together these used 23 vCPU-hours."]}}